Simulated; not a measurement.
{"formula": "CaAg12", "space_group": "I4/mmm", "property": "electric field gradients and quadrupole couplings", "method": {"name": "r²SCAN", "program": "dft", "known_error": "In our tests on 74 crystals, 83 quadrupole couplings of various elements lay typically 10% from the measured ones, and within 25% four times in five, though small ones can be far off."}, "notes": ["The gradients are for atoms at rest. Vzz is the tensor's principal value of largest size. A coupling is the size of eQVzz/h, for the isotope's tabulated quadrupole moment Q (Stone, IAEA, INDC(NDS)-0833, 2021). A site's number counts its element's sites in the structure's order."], "caution": "Some of these results are doubtful; see the notes after them.", "values": {"sites": {"Ca": {"Vzz_1e21_V_per_m2": -0.04, "asymmetry": 0.0, "Vzz_axis": "along c", "isotope": "43Ca", "quadrupole_coupling_size_MHz": 0.04, "highest_NQR_line_MHz": 0.008}, "Ag1": {"Vzz_1e21_V_per_m2": -5.87, "asymmetry": 0.77}, "Ag2": {"Vzz_1e21_V_per_m2": 3.85, "asymmetry": 0.85}, "Ag3": {"Vzz_1e21_V_per_m2": -7.03, "asymmetry": 0.03}}}, "structure": {"cell": {"a": 9.494, "c": 5.486}, "sites": [["Ca", "2a", 0, 0, 0], ["Ag", "8f", 0.25, 0.25, 0.25], ["Ag", "8i", 0.3521, 0, 0], ["Ag", "8j", 0.2833, 0.5, 0]], "relaxed_in": "r²SCAN", "starting_structure": "a calculated one from the Alexandria database"}, "ground_state": {"method": "r²SCAN", "program": "dft", "energy_above_hull_meV_per_atom": 28, "magnetic_order": "none"}, "notes_on_the_results": {"notes": ["At Ca, a coarser mesh of k-points changes the gradient by 24%.", "At Ag1, Ag2 and Ag3, a coarser mesh of k-points may change the gradient by up to a quarter, or by 0.04 × 10²¹ V/m² where it is small.", "Where the asymmetry is near 1, Vzz's sign and axis say little."]}, "run_times": {"this_property": ["r²SCAN single point with electric field gradients (13 atoms, 768 k-points): 29 s on 16 vCPUs (Intel Xeon).", "r²SCAN single point with electric field gradients (13 atoms, 360 k-points): 47 s on 4 vCPUs (Intel Xeon).", "Together these used 11 vCPU-minutes."]}}